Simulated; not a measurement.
{"formula": "SbAs", "space_group": "R-3m", "property": "Bader charges", "method": {"name": "r²SCAN+rVV10, with Bader's analysis of the density", "program": "our DFT code", "known_error": "In our tests on over 100 crystals, our DFT code's and VASP's mean charges of an element differed by 0.01 e in the median, and by about 0.3 e at most, in perchlorates, where our DFT code's match a calculation with all the electrons."}, "notes": ["A Bader charge is not an oxidation state: in a salt it's usually smaller, and in an alloy it also counts how the atoms share the space.", "Our own script averages the atoms' charges, and gives any maximum of the density on a bond between two like atoms of a non-metal or metalloid to those atoms.", "Electrons between the atoms, as in an electride, count as an atom's unless the density has a maximum there.", "The values leave out spin–orbit coupling."], "caution": "The crystal's structure or ground state is in some doubt; see the notes after the results.", "structure": {"cell": {"a": 4.053, "c": 22.042}, "sites": [["Sb", "6c", 0, 0, 0.111], ["As", "6c", 0, 0, 0.3819]], "relaxed_in": "r²SCAN+rVV10", "starting_structure": "a calculated one from the Alexandria database"}, "values": {"mean_charges_e": {"Sb": 0.31, "As": -0.31}, "mean_basin_volumes_Å3": {"Sb": 27.5, "As": 24.8}}, "ground_state": {"method": "r²SCAN+rVV10", "program": "our DFT code", "energy_above_hull_meV_per_atom": 13, "magnetic_order": "none"}, "notes_on_the_results": {"notes": ["The remaining notes are on the crystal's structure and ground state.", "The crystal lies 13 meV per atom above another structure of this formula, one from the Materials Project in space group R3m."]}, "run_times": {"this_property": ["Our DFT code, r²SCAN+rVV10 single point with Bader charges (4 atoms, 2,048 k-points): 41 s on 4 vCPUs (Intel Xeon)."]}}